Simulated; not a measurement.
{"formula": "Sm2CoGe2", "space_group": "C2/m", "property": "orbital make-up of the electronic states", "method": {"name": "r²SCAN, with Löwdin's projections of the states", "program": "our DFT code", "known_error": "In our tests on 61 crystals, our DFT code and VASP agreed within 0.05 eV on a centre and 1 point on a share nine times in ten, but another choice of orbitals often changes a share by 10 to 60% of itself, and typically moves a centre by 0.1 eV, or by 0.3 for an early metal's d and 0.7 for a metal's p."}, "notes": ["Our DFT code projects the states on free atoms' orbitals, made orthogonal by Löwdin's method, and our own script averages over energy, so counts and shares are approximate.", "A shell's centre is the mean energy of the middle 80% of its filled states, over all its element's atoms, and its marks are the means around their 10% and 90% points. Its count includes its share of the bonds, so a formally empty shell has one too.", "Energies are from the Fermi level, and states are counted down to −12 eV, or −17 for Sm 5d, Ge 4s and Ge 4p. A shell may have gaps between its marks, so its centre is a mean and needn't be a level. Weight in a distant band can pull a mark far out, and the centre too.", "Densities of states are of both spins, and are converged to about 5%, except beside narrow peaks and in dips. Those at the Fermi level are averaged over about 0.1 eV, so beside a steep edge they take in its tail.", "The rest of the states lies in shells that aren't named, such as most elements' outer s, or in no orbital, as between the atoms. Most metals' empty p shells aren't projected on, so their neighbours' counts and shares take in part of that weight.", "The d shell of Sm is wide enough to take in part of the neighbours' states, so its weight in the filled states and at the Fermi level can be too high.", "The remaining notes are on the crystal's structure and ground state.", "Sm is calculated as trivalent, with its 4f electrons held in the core, so their moment and levels are left out. Its PAW file is pslibrary's, regenerated with an added f projector that was set by agreement with VASP.", "r²SCAN puts the magnetic metals Cr, Fe and Co too low in energy beside many of their compounds, so one that has been made can seem unstable, most of all where that element is among its competing phases.", "A non-collinear magnetic order, of which none was calculated, may be lower.", "r²SCAN can give a metal moments that are too large, or that the real one lacks, and can choose the wrong order."], "caution": "The crystal's structure or ground state is in some doubt; see the notes after the results.", "values": {"filled_shells": {"Sm 5d": {"electrons_per_atom": 2.2, "centre_eV": -2.14, "lower_mark_eV": -7.0, "upper_mark_eV": -0.3}, "Co 3d": {"electrons_per_atom": 7.8, "centre_eV": -2.05, "lower_mark_eV": -3.5, "upper_mark_eV": -0.6}, "Ge 4s": {"electrons_per_atom": 1.4, "centre_eV": -8.67, "lower_mark_eV": -9.8, "upper_mark_eV": -5.7}, "Ge 4p": {"electrons_per_atom": 3.0, "centre_eV": -2.58, "lower_mark_eV": -4.6, "upper_mark_eV": -0.9}}, "states_at_the_fermi_level_per_eV_per_atom": 0.54, "mean_states_per_eV_per_atom_in_ranges_from_the_fermi_level": {"−1.5 to 0 eV": 0.84, "−0.3 to 0 eV": 0.59, "0 to 0.3 eV": 0.51, "0 to 1.5 eV": 0.58}, "shares_at_the_fermi_level_percent": {"Sm 5d": 45, "Co 3d": 32, "Ge 4p": 16, "Ge 4s": 1, "the rest": 6}, "states_at_the_fermi_level_per_eV_per_atom_of_its_element": {"Sm 5d": 0.61, "Co 3d": 0.87, "Ge 4s": 0.016, "Ge 4p": 0.21}}, "structure": {"cell": {"a": 10.837, "b": 4.26, "c": 10.399, "beta": 119.21}, "sites": [["Sm", "4i", 0.0039, 0, 0.3315], ["Sm", "4i", 0.1851, 0, 0.1002], ["Co", "4i", 0.2767, 0, 0.6248], ["Ge", "4i", 0.3406, 0, 0.4283], ["Ge", "4i", 0.4942, 0, 0.13]], "relaxed_in": "r²SCAN", "starting_structure": "a calculated one from the Materials Project"}, "ground_state": {"method": "r²SCAN", "program": "our DFT code", "energy_above_hull_meV_per_atom": 38, "magnetic_order_without_4f_moments": "antiferromagnetic"}, "notes_on_the_results": {"notes": ["Within 1.5 eV of the Fermi level the density of states, per eV and atom and averaged over about 0.1 eV, is highest (1.12) at −1.40 eV. Within 1.5 eV of the Fermi level it is lowest (0.47) at the upper end of that range.", "The remaining notes are on the crystal's structure and ground state.", "In its magnetic order, a distortion shifts atoms by up to 0.04 Å, which is averaged out in the structure that is given."]}, "run_times": {"this_property": ["Our DFT code, r²SCAN single point with density of states (40 atoms, 80 k-points, 384-point k-mesh for the density of states, spin-polarised): 19 min on 16 vCPUs (AMD EPYC)."]}}